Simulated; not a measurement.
{"formula": "ZnSnAs2", "space_group": "I-42d", "property": "an insulator's quasiparticle gap, as photoemission measures it", "method": {"name": "a repeat of G₀W₀, starting from the crystal as relaxed in r²SCAN+rVV10", "program": "VASP 6.6.1", "settings": {"start": "r²SCAN"}, "as_run": ["G₀W₀ was repeated only on a coarser k-mesh and with the smaller bases, with no estimate of the repeat's own error. The corrections for finer meshes and for the largest basis are our DFT code's in both results, and are unchecked."], "by_quantity": ["band gap, least direct gap: G₀W₀ from r²SCAN"], "the_first_calculation_in_general": "One step of many-body perturbation theory corrects a starting functional's band edges for screened exchange and correlation. Excitons, phonons and spin–orbit coupling, which usually lower absorption edges, are left out. Started from r²SCAN it averaged 0.1 eV above 24 simple solids' measured gaps, and started from HSE06 0.3, scattering by 0.2. From r²SCAN, shallow filled d levels left gaps too narrow, by 1.4 eV in CuCl and 0.5 in ZnO, probably partly because our basis is incomplete. Our DFT code calculates the quasiparticle levels. Our own scripts extrapolate them in plane waves and k-points, interpolate the corrections onto the crystal's denser bands, and for heavy atoms may estimate spin–orbit coupling from its effect in r²SCAN."}, "notes": ["VASP repeated G₀W₀ from r²SCAN on the ground state's structure, with its own PAW files, on 4 k-points. VASP also repeated the runs that extrapolate the basis, up to a cutoff of 165 eV in the screening, on a coarse mesh. The corrections for finer meshes and higher cutoffs are our DFT code's."], "caution": "Some of these results are doubtful; see the notes after them.", "values": {"band_gap_by_G₀W₀_from_r²SCAN_in_eV": 0.7, "least_direct_gap_by_G₀W₀_from_r²SCAN_in_eV": 0.7, "excess_of_the_least_direct_gap_over_the_band_gap_by_G₀W₀_from_r²SCAN_in_eV": 0}, "structure": {"cell": {"a": 5.84, "c": 11.715}, "sites": [["Zn", "4a", 0, 0, 0], ["Sn", "4b", 0, 0, 0.5], ["As", "8d", 0.2262, 0.25, 0.125]], "relaxed_in": "r²SCAN+rVV10", "starting_structure": "a measured one from the Crystallography Open Database"}, "notes_on_the_results": {"notes": ["Band gap by G₀W₀: 0.70 eV with VASP's runs in place of those of our DFT code, against 0.68 from our DFT code alone.", "G₀W₀ was repeated only on a coarser k-mesh and with the smaller bases, with no estimate of the repeat's own error. The corrections for finer meshes and for the largest basis are our DFT code's in both results, and are unchecked."]}, "run_times": {"this_calculation": ["VASP, G₀W₀@r²SCAN quasiparticle energies with their ground state, 3 runs (8 atoms, 4 k-points): from 7.4 min (544 bands, 100 eV screening cutoff) to 12 min (1,056 bands, 165 eV screening cutoff) on 16 vCPUs (AMD EPYC), summing to 26 min."]}}